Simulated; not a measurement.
{"formula": "VO2", "space_group": "P2_1/c", "property": "magnetic ordering temperature, exchange couplings and magnons", "method": {"name": "r²SCAN+U (U = 1 eV on V) fit to collinear orders' energies, with a classical Monte Carlo", "program": "The DFT code and UppASD 6.0.2", "known_error": "On oxides and fluorides with a U it was mostly too low, and came within a quarter of the measured ordering temperature for 7 of 9 in our first test but only 1 of 11 in a second, where it gave 0.1 to 2 times the measured one, and it was far too high for a ferromagnetic iodide."}, "notes": ["The couplings are from the energies of collinear orders, with the relaxed crystal held. 23 runs were made, in cells of up to 48 atoms. The k-meshes have 36 to 72 points.", "The Curie–Weiss temperature is much rougher than an ordering temperature, and can have the wrong sign where couplings compete.", "A coupling's neighbours are the number of such pairs that an atom of its first site has, on average.", "With the same couplings, quantum spins S would have mean-field and Curie–Weiss temperatures (S + 1)/S times as large as these classical ones.", "With a U the couplings and magnons may still be too strong. Classical spins order too low, which can hide that in the temperature.", "An element's sites are numbered as they come in the structure.", "The remaining notes are on the crystal's structure and ground state.", "A crystal with this formula and space group has been made, but this one began from another, predicted structure, and needn't have the same arrangement of atoms.", "r²SCAN+U can choose the wrong magnetic order, or give one to a crystal that really has none.", "A U can give moments to a compound with one d electron that really has none, as it does the metal SrVO₃, and VO₂, whose ions really pair."], "caution": "Some of these results are doubtful; see the notes after them.", "values": {"curie_temperature_K": 195, "mean_field_temperature_K": 266, "curie_weiss_temperature_K": 262, "model_keeps_the_order": true, "magnon_bandwidth_meV": 243, "spin_wave_stiffness_meV_Å2": 246, "exchange_stiffness_pJ_per_m": 3.2, "mean_spins_with_what_they_induce_μB": {"V1": 1.0, "V2": 1.0}, "chief_couplings": [{"pair": "V1–V1", "distance_Å": 2.88, "neighbours": 1, "J_meV": 8.7}, {"pair": "V1–V1", "distance_Å": 3.55, "neighbours": 2, "J_meV": 5.8}, {"pair": "V1–V1", "distance_Å": 4.65, "neighbours": 2, "J_meV": 1.8}, {"pair": "V1–V2", "distance_Å": 2.94, "neighbours": 1, "J_meV": 11.4}, {"pair": "V1–V2", "distance_Å": 3.07, "neighbours": 1, "J_meV": 4.6}, {"pair": "V1–V2", "distance_Å": 3.43, "neighbours": 1, "J_meV": 4.8}, {"pair": "V1–V2", "distance_Å": 3.52, "neighbours": 1, "J_meV": 1.8}, {"pair": "V1–V2", "distance_Å": 3.68, "neighbours": 1, "J_meV": 9.3}, {"pair": "V1–V2", "distance_Å": 3.79, "neighbours": 1, "J_meV": 4.3}, {"pair": "V2–V2", "distance_Å": 2.97, "neighbours": 1, "J_meV": 19.2}, {"pair": "V2–V2", "distance_Å": 3.5, "neighbours": 2, "J_meV": 10.1}]}, "measured": ["Measured on V2O4 (rutile, P42/mnm): Curie-Weiss temperature -720 K (magnetic susceptibility).", "Measured on VO2 (P42/mnm): Curie-Weiss temperature -629 K (fit above the metal-insulator transition)."], "structure": {"cell": {"a": 5.386, "b": 5.062, "c": 9.061, "beta": 90.24}, "sites": [["V", "4e", 0.0936, 0.1467, 0.1247], ["V", "4e", 0.394, 0.6305, 0.1325], ["O", "4e", 0.1115, 0.0384, 0.7302], ["O", "4e", 0.1457, 0.6876, 0.5033], ["O", "4e", 0.3475, 0.1701, 0.5133], ["O", "4e", 0.389, 0.546, 0.7246]], "relaxed_in": "r²SCAN+U (U = 1 eV on V)", "starting_structure": "a calculated one from the Materials Project"}, "ground_state": {"method": "r²SCAN+U", "program": "dft", "energy_above_hull_meV_per_atom": 25, "magnetic_order": "ferromagnetic"}, "notes_on_the_results": {"notes": ["They are fitted to E = −Σ J e·e over pairs of unit vectors, so a positive J favours parallel spins. There are 16 couplings, out to 4.7 Å, which take in those of longer bonds. Of the couplings, 5 are too small to tell from none, and taken as none. The fit misses the energies by 1.4 meV per spin, where those energies span 51 meV per spin. So large a misfit could hide weak couplings that matter, so the results are rough.", "All of one atom's couplings add up to: V1 +60.1, V2 +75.6 meV.", "In the model this order is stable against every small turn, so no spiral, canting or other order lies lower.", "The magnons are from linear spin-wave theory without anisotropy. Their stiffness is the geometric mean of three principal values that run from 220 to 290 meV Å².", "The remaining notes are on the crystal's structure and ground state.", "The crystal lies 25 meV per atom above another structure of this formula, one from our own calculations in space group P2_1/c too but with its atoms arranged differently.", "Another structure of this formula, a measured one (COD 3000344) in space group P2_1/c too but with its atoms arranged differently, lies 16 meV per atom below the crystal."]}, "run_times": {"this_property": ["r²SCAN+U single point, 23 runs (spin-polarised): from 14 s (24 atoms, 72 k-points) to 65 s (48 atoms, 54 k-points) on 16 vCPUs (AMD EPYC), summing to 9.9 min.", "UppASD, classical Heisenberg Monte Carlo temperature scan with the model's ground state and spin waves (8 spins and 40 couplings per cell, supercells of some thousands of spins): 14 s on 16 vCPUs (Intel Xeon).", "Together these used 2.7 vCPU-hours."]}}